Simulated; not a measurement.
{"molecule": "RuOF4", "what": "The cross section and rate for the ionisation of tetrafluorooxoruthenium by electrons, with its polarisability, in the gas", "formula": "F4ORu", "about": "Each species is calculated as one molecule in vacuum, in its lowest form found. Molecules are chosen to fill series, and some have never been made.", "series": ["The ions of MOF4, in the gas", "The ions of Ru(O)X4, in the gas", "The ions of RuOFₙ, in the gas"], "method": {"structure": "The lowest form found of the neutral, a singlet, from starts that the learned potential OrbMol-v2 proposed. It was relaxed in ωB97X-D3(BJ), in PySCF.", "cross_section": "The binary-encounter-Bethe (BEB) model of Kim and Rudd (Phys. Rev. A 50, 3954), a formula with no fitted constant, on the binding and kinetic energies of Hartree–Fock orbitals from PySCF 2.15.1. Those are in def2-TZVP. The level with the largest share (98%) of the orbital that ωB97X-D3(BJ)'s ion lacks is moved to ωB97M-V's vertical ionisation energy, as is any that lies above that, and the others keep Hartree–Fock's energies, which are often too deep. The rates depend strongly on those levels, so they're rougher than the peak. It's the total over all the ions that a collision gives, but leaves out excitation followed by autoionisation. Orbitals of like energies are listed together. Atoms beyond Ne have that basis uncontracted, and SBKJC core potentials, after Huo and Kim (Chem. Phys. Lett. 319, 576). Ionisation from those cores is left out.", "on_G₀W₀'s_levels": "The same sum, on ωB97X-D3(BJ)'s orbitals in that basis, with their binding energies from PySCF's G₀W₀ (density-fitted, by analytic continuation), and with no level moved. Each estimates a band of the photoelectron spectrum, without spin–orbit coupling, though beyond about 20 eV a real band often breaks up into satellites. Levels that DFT puts deeper than 40 eV only keep DFT's energies, and are marked so. A level's make-up is Löwdin's, in the free atoms' orbitals.", "dipole_and_polarisability": "ωB97M-V without its VV10 term, in PySCF, with all electrons in x2c-TZVPPall and diffuse functions. The polarisability is the electronic part alone, from the dipole in small static fields."}, "checks_against_measurements": ["On 1 measured peak cross section of a transition metal's compound, BEB on Hartree–Fock's levels is off by 0.30 Å² (2.0%), but that is too few to judge. BEB on G₀W₀'s levels is off by 9.7%.", "The rates, and the cross sections away from the peak, aren't checked.", "On 23 measured first photoelectron bands of transition metals' compounds (mostly closed shells), G₀W₀ is off by a mean of 0.25 eV (2.6%) and at most 0.7 eV, which passes the limit of 5% that was set beforehand. Their deeper levels aren't checked.", "On 16 measured polarisabilities (of hydrides, halides, three metallocenes and OsO4), ωB97M-V is off by a mean of 0.31 Å³ (3.6%), which passes the limit of 6% that was set beforehand, as do its trends. It had no case like this one, so this counts as unchecked."], "doubts": ["Some of these results are doubtful; see the notes after them."], "vertical_ionisation_energy_eV": {"ωB97M-V": 12.41, "PBE0-D3(BJ)": 12.03, "r²SCAN-D4": 11.37, "B2GP-PLYP-D3(BJ)": 12.18, "CCSD(T)": 12.04}, "Hartree–Fock_orbitals_[binding_eV,kinetic_eV,electrons]": [[16.2, 93.6, 2, "moved to the ionisation energy"], [17.4, 83.4, 6], [17.6, 93.9, 2], [18.1, 84.7, 4], [18.8, 80.5, 6], [19.0, 78.5, 2], [21.0, 77.8, 2], [21.8, 65.8, 4], [22.4, 71.4, 4], [39.4, 86.5, 2], [43.3, 106.6, 8], [69.6, 60.8, 6], [97.3, 37.9, 2], [566.3, 794.8, 2], [716.4, 1013.5, 8]], "BEB_cross_section_Å²": {"15 eV": 0.101, "20 eV": 0.627, "30 eV": 3.06, "50 eV": 6.04, "70 eV": 7.41, "100 eV": 8.19, "200 eV": 7.8, "500 eV": 5.3, "1000 eV": 3.42}, "its_peak": {"eV": 124, "Å²": 8.31}, "BEB_rate_coefficient_for_Maxwellian_electrons_m³_per_s": {"kT = 2 eV": {"value": 1.7e-17, "with_the_methods'_highest_and_lowest_ionisation_energies": [1.7e-17, 2.8e-17]}, "kT = 3 eV": {"value": 2.6e-16, "with_the_methods'_highest_and_lowest_ionisation_energies": [2.6e-16, 3.4e-16]}, "kT = 5 eV": {"value": 3.2e-15, "with_the_methods'_highest_and_lowest_ionisation_energies": [3.2e-15, 3.6e-15]}, "kT = 10 eV": {"value": 2.9e-14, "with_the_methods'_highest_and_lowest_ionisation_energies": [2.9e-14, 3e-14]}}, "on_G₀W₀'s_levels": {"G₀W₀_levels_[binding_eV,kinetic_eV,electrons,make-up]": [[12.4, 92.8, 2, "51% Ru 4d, 48% F 2p"], [14.5, 95.8, 2, "100% F 2p"], [15.0, 88.4, 6, "90% F 2p"], [15.4, 86.4, 4, "96% F 2p"], [16.0, 79.2, 6, "75% F 2p, 23% O 2p"], [16.6, 81.1, 2, "84% F 2p"], [18.3, 67.7, 2, "52% F 2p, 47% Ru 4d"], [18.4, 80.2, 2, "61% F 2p, 32% Ru 4d"], [19.0, 66.4, 4, "44% Ru 4d, 31% O 2p"], [19.3, 73.4, 2, "36% O 2p, 35% Ru 4d"], [32.6, 87.8, 2, "81% O 2s"], [36.6, 107.7, 8, "92% F 2s"], [60.0, 60.9, 4, "98% Ru 4p", "DFT's"], [61.7, 60.1, 2, "95% Ru 4p", "DFT's"], [84.1, 37.8, 2, "96% Ru 4s", "DFT's"], [528.5, 793.8, 2, "100% O 1s", "DFT's"], [674.6, 1012.9, 8, "100% F 1s", "DFT's"]], "BEB_cross_section_Å²": {"15 eV": 0.117, "20 eV": 1.56, "30 eV": 4.75, "50 eV": 8.19, "70 eV": 9.67, "100 eV": 10.4, "200 eV": 9.6, "500 eV": 6.38, "1000 eV": 4.07}, "its_peak": {"eV": 114, "Å²": 10.4}, "BEB_rate_coefficient_for_Maxwellian_electrons_m³_per_s": {"kT = 2 eV": 3.5e-17, "kT = 3 eV": 5.4e-16, "kT = 5 eV": 5.8e-15, "kT = 10 eV": 4.5e-14}, "agreement": "Its first level, at 12.40 eV, is within 1% of ωB97M-V's vertical ionisation energy without its spin–orbit shift. Its peak is 26% above that on Hartree–Fock's levels, and its rate at kT = 3 eV is 106% above theirs."}, "in_ωB97M-V": {"dipole_moment_D": 2.31, "mean_polarisability_Å³": 6.73}, "atoms_in_ωB97X-D3(BJ)_Å": "Ru 0.000 0.000 0.000; O -0.431 -0.660 -1.371; F -0.650 -0.975 1.404; F 1.604 -0.684 0.554; F 0.997 1.503 -0.306; F -1.261 1.211 0.540", "notes_on_the_results": {"doubts": ["ωB97M-V is 0.36 eV from CCSD(T) for the vertical ionisation energy, so the main value is unsure.", "CCSD(T) is unsure, since its triples move it by 0.79 eV for the vertical ionisation energy.", "In the reference determinant of B2GP-PLYP-D3(BJ), RuOF4⁺ at the neutral's structure is a mixture of spins (⟨S²⟩ is 1.04, against 0.75 for a pure doublet), which makes B2GP-PLYP-D3(BJ) less sure."]}, "run_times": ["ωB97X-D3(BJ) relaxations of a neutral species, with its vibrations, and its single points in four functionals and with spin–orbit coupling, and its ions at that structure, its Hartree–Fock orbitals and its dipole in small fields, in PySCF (6 atoms): 1,754 s on 4 vCPUs (AMD EPYC).", "a repeat of a neutral's Hartree–Fock orbitals, in PySCF (6 atoms): 8 s on 16 vCPUs (Intel Xeon).", "ωB97X-D3(BJ) single points of a neutral and its cation, with the neutral's Hartree–Fock orbitals and G0W0 levels, in PySCF (6 atoms): 66 s on 4 vCPUs (Intel Xeon)."]}